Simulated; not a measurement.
{"formula": "Lu2W3O12", "space_group": "Pbcn", "property": "electric field gradients and quadrupole couplings", "method": {"name": "r²SCAN", "program": "dft", "known_error": "In our tests on 74 crystals, 83 quadrupole couplings of various elements lay typically 10% from the measured ones, and within 25% four times in five, though small ones can be far off."}, "notes": ["The gradients are for atoms at rest. Vzz is the tensor's principal value of largest size. A coupling is the size of eQVzz/h, for the isotope's tabulated quadrupole moment Q (Stone, IAEA, INDC(NDS)-0833, 2021). A site's number counts its element's sites in the structure's order.", "Spin–orbit coupling is left out, which can move the gradients at and beside Lu and W. In our tests it moved some heavy elements' by next to nothing, and Bi's in Bi₂Se₃ by over half.", "We haven't compared a gradient at W1 and W2 with measurement, so the known error doesn't cover it.", "The remaining notes are on the crystal's structure and ground state.", "In a wide-gap oxide of Ti, V, Nb, Ta, Mo or W, the gap in r²SCAN is typically 0 to 15% below the measured edge of absorption, by our tests.", "With spin–orbit coupling a gap in r²SCAN is usually too narrow, so it needn't be nearer the real one than the gap without."], "caution": "The crystal's structure or ground state is in some doubt; see the notes after the results.", "structure": {"cell": {"a": 13.833, "b": 9.913, "c": 10.015}, "sites": [["Lu", "8d", 0.1181, 0.2493, 0.0328], ["W", "4c", 0, 0.9743, 0.25], ["W", "8d", 0.1435, 0.3927, 0.3839], ["O", "8d", 0.0312, 0.3206, 0.4302], ["O", "8d", 0.0616, 0.1285, 0.8672], ["O", "8d", 0.0851, 0.0783, 0.1664], ["O", "8d", 0.1396, 0.4305, 0.9112], ["O", "8d", 0.1645, 0.3607, 0.212], ["O", "8d", 0.237, 0.3201, 0.4818]], "relaxed_in": "r²SCAN", "starting_structure": "a calculated one from the Materials Project"}, "values": {"sites": {"Lu": {"Vzz_1e21_V_per_m2": 3.63, "asymmetry": 0.27, "isotope": "175Lu", "quadrupole_coupling_size_MHz": 306, "highest_NQR_line_MHz": 65.1}, "W1": {"Vzz_1e21_V_per_m2": 2.19, "asymmetry": 0.2}, "W2": {"Vzz_1e21_V_per_m2": 2.71, "asymmetry": 0.48}, "O1": {"Vzz_1e21_V_per_m2": 2.25, "asymmetry": 0.05, "Vzz_axis": "towards a neighbouring W", "isotope": "17O", "quadrupole_coupling_size_MHz": 1.39, "highest_NQR_line_MHz": 0.418}, "O2": {"Vzz_1e21_V_per_m2": 2.34, "asymmetry": 0.05, "Vzz_axis": "towards a neighbouring W", "isotope": "17O", "quadrupole_coupling_size_MHz": 1.45, "highest_NQR_line_MHz": 0.434}, "O3": {"Vzz_1e21_V_per_m2": 2.15, "asymmetry": 0.04, "Vzz_axis": "towards a neighbouring W", "isotope": "17O", "quadrupole_coupling_size_MHz": 1.33, "highest_NQR_line_MHz": 0.399}, "O4": {"Vzz_1e21_V_per_m2": 2.24, "asymmetry": 0.05, "Vzz_axis": "towards a neighbouring W", "isotope": "17O", "quadrupole_coupling_size_MHz": 1.39, "highest_NQR_line_MHz": 0.415}, "O5": {"Vzz_1e21_V_per_m2": 2.11, "asymmetry": 0.13, "Vzz_axis": "towards a neighbouring W", "isotope": "17O", "quadrupole_coupling_size_MHz": 1.31, "highest_NQR_line_MHz": 0.391}, "O6": {"Vzz_1e21_V_per_m2": 2.28, "asymmetry": 0.07, "Vzz_axis": "towards a neighbouring W", "isotope": "17O", "quadrupole_coupling_size_MHz": 1.41, "highest_NQR_line_MHz": 0.423}}}, "ground_state": {"method": "r²SCAN", "program": "dft", "energy_above_hull_meV_per_atom": 0, "magnetic_order": "none"}, "notes_on_the_results": {"notes": ["By Löwdin's projections, O1's p orbital along the axis of Vzz holds 1.56 electrons, and the two across it 1.66 each on average; O2's p orbital along the axis of Vzz holds 1.56 electrons, and the two across it 1.66 each on average; O6's p orbital along the axis of Vzz holds 1.56 electrons, and the two across it 1.66 each on average. These counts move charge from anions to cations, so they compare only between sites with like neighbours, and to about 0.03 electron. In our tests an imbalance of under 0.2 electron followed the gradient poorly.", "The remaining notes are on the crystal's structure and ground state.", "The ground state's band edges weren't searched for again with spin–orbit coupling, so its gap with that may be too wide."]}, "run_times": {"this_property": ["r²SCAN single point with electric field gradients (68 atoms, 36 k-points): 54 s on 16 vCPUs (AMD EPYC).", "r²SCAN single point (68 atoms, 36 k-points): 88 s on 16 vCPUs (AMD EPYC).", "Together these used 38 vCPU-minutes."]}}